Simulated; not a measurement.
{"formula": "YAg3Zn8", "space_group": "P3m1", "property": "relaxed structure and formation energy", "method": {"name": "r²SCAN", "program": "dft", "known_error": "On alloys and other crystals with few anions or none in our tests, it missed measured formation enthalpies by 0.05 eV per atom and volumes by 1.5% on average. Its competing phases and elements may have used any of our builds. Put on one zero, their energies agreed within 0.13 meV per atom in nine of ten, but about one magnetic run in fifty ended in another state."}, "notes": ["A learned potential took the relaxation's first steps, and DFT finished it. No distortion of lower symmetry was looked for, except any that an order of spins or orbitals brings, so the crystal may be unstable against one.", "The hull is built from a list of measured and predicted phases of these elements, in the same method. Most of those were relaxed by a learned potential and then loosely by DFT, which in a few left the potential's cell as it was.", "In our tests the cohesive energies of 22 transition metals missed by 0.4 eV per atom on average, and a compound carries its elements' errors in proportion.", "The states at the Fermi level are averaged over about 0.1 eV.", "A label such as Ag1 counts that element's sites, in the structure's order.", "The formation energy is relative to hcp Y (ferromagnetic in r²SCAN, unlike the real metal; the moments lower that metal by about 40 meV per Y atom), fcc Ag and hcp Zn.", "Our list of phases has no other structure of this formula, so none was compared."], "structure": {"cell": {"a": 5.08, "c": 8.638}, "sites": [["Y", "1a", 0, 0, 0], ["Ag", "1a", 0, 0, 0.3697], ["Ag", "1b", "1/3", "2/3", 0.4991], ["Ag", "1b", "1/3", "2/3", 0.8543], ["Zn", "1c", "2/3", "1/3", 0.4443], ["Zn", "1c", "2/3", "1/3", 0.9371], ["Zn", "3d", 0.498, 0.502, 0.203], ["Zn", "3d", 0.8361, 0.1639, 0.6832]], "relaxed_in": "r²SCAN", "before_relaxation": {"source": "a calculated one from the Alexandria database", "space_group": "P3m1", "cell": {"a": 5.159, "c": 8.696}, "sites": [["Y", "1a", 0, 0, 0], ["Ag", "1a", 0, 0, 0.3705], ["Ag", "1b", "1/3", "2/3", 0.5042], ["Ag", "1b", "1/3", "2/3", 0.8664], ["Zn", "1c", "2/3", "1/3", 0.4456], ["Zn", "1c", "2/3", "1/3", 0.9386], ["Zn", "3d", 0.4979, 0.5021, 0.1998], ["Zn", "3d", 0.8369, 0.1631, 0.6846]]}}, "values": {"formation_energy_eV_per_atom": -0.136, "energy_above_hull_meV_per_atom": 82, "cohesive_energy_eV_per_atom": 2.18, "band_gap_eV": 0.0, "states_at_fermi_level_per_eV_per_atom": 0.38, "unenhanced_sommerfeld_coefficient_mJ_per_K2_per_mol_of_atoms": 0.89, "density_g_per_cm3": 8.05, "volume_Å3_per_atom": 16.09, "magnetic_order": "none", "dimensions_of_bonding": 3, "is_polar": true, "nearest_neighbours_Å": {"Zn–Zn": 2.5, "Ag–Zn": 2.92, "Y–Zn": 2.98}, "neighbours": {"Y": "12 Zn (3 at 2.98 and 9 at 3.09 Å) and 4 Ag at 3.19 Å", "Ag1": "12 Zn (6 at 2.92, 3 at 3.00 and 3 at 3.07 Å), 3 Ag at 3.14 Å and 1 Y at 3.19 Å", "Ag2": "12 Zn (3 at 2.94, 3 at 2.97 and 6 at 3.00 Å) and 4 Ag (1 at 3.07 and 3 at 3.14 Å)", "Ag3": "12 Zn (6 at 2.94, 3 at 3.02 and 3 at 3.34 Å), 1 Ag at 3.07 Å and 3 Y at 3.19 Å", "Zn1": "6 Zn (3 at 2.55 and 3 at 2.56 Å) and 6 Ag (3 at 2.97 and 3 at 3.00 Å) [icosahedron]", "Zn2": "6 Zn (3 at 2.65 and 3 at 2.73 Å), 3 Y at 2.98 Å and 3 Ag at 3.02 Å [icosahedron]", "Zn3": "6 Zn at 2.51 to 2.73 Å, 4 Ag (2 at 2.92, 1 at 2.94 and 1 at 3.34 Å) and 2 Y at 3.09 Å [icosahedron]", "Zn4": "6 Zn at 2.50 to 2.65 Å, 5 Ag (2 at 2.94, 2 at 3.00 and 1 at 3.07 Å) and 1 Y at 3.09 Å [icosahedron]"}, "lowest_mixture_of_other_formulas": [{"formula": "Y2AgZn16", "space_group": "R3m", "share_of_atoms": 0.792, "formation_energy_eV_per_atom": -0.276, "structure_is_from": "Alexandria"}, {"formula": "Ag", "share_of_atoms": 0.208}], "energy_above_that_mixture_meV_per_atom": 82}, "notes_on_the_results": {"notes": ["No lower state came from starting with parallel spins."]}, "run_times": {"relaxation_and_ground_state": ["The learned potential PET-MAD, first guess at the structure, which DFT may not use (12 atoms): 10 s on 4 vCPUs (Intel Xeon).", "r²SCAN single point, 5 runs (12 atoms): from 10 s (196 k-points, light settings) to 24 s (576 k-points) on 4 vCPUs, summing to 94 s.", "r²SCAN relaxation (12 atoms, 243 k-points, 5 steps): 10 s on 16 vCPUs (AMD EPYC).", "r²SCAN single point with band energies (12 atoms, 288 k-points, bands at 173 k-points): 25 s on 16 vCPUs (Intel Xeon).", "Together these used 16 vCPU-minutes."]}}